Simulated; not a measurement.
{"formula": "C20H26CoF8N4O10", "space_group": "P-1", "property": "electric field gradients and quadrupole couplings", "method": {"name": "r²SCAN+rVV10", "program": "dft", "known_error": "In our tests on 74 crystals, none a known magnet or with a U, 83 quadrupole couplings lay typically 10% from the measured ones, but small ones can be far off, and in four salts with nearly degenerate d orbitals Fe's Mössbauer splittings were mostly 1.6 to 3 times too large."}, "notes": ["The gradients are for atoms at rest. Vzz is the tensor's principal value of largest size. A coupling is the size of eQVzz/h, for the isotope's tabulated quadrupole moment Q (Stone, IAEA, INDC(NDS)-0833, 2021). A site's number counts its element's sites in the structure's order.", "The gradients are those of the magnetic state, whose order, uneven filling of the orbitals or slight distortion can give a site a gradient or an asymmetry that the structure's symmetry forbids. Where it makes a site's atoms differ, the largest is given. An NQR line leaves out the hyperfine field of that order, which would split it.", "Our tests had no ²H, and no ¹⁴N in a molecule. Where water or a CH₃, NH₃ or NH₄ group turns, a measured coupling is an average, and can be far smaller.", "The remaining notes are on the crystal's structure and ground state.", "Without a U, the gap in r²SCAN+rVV10 of a compound with moments on an open d shell can be several times too narrow.", "r²SCAN+rVV10 can choose the wrong magnetic order, or give one to a crystal that really has none."], "caution": "Some of these results are doubtful; see the notes after them.", "values": {"sites": {"N1": {"Vzz_1e21_V_per_m2": -3.92, "asymmetry": 0.04, "isotope": "14N", "quadrupole_coupling_size_MHz": 1.94, "highest_NQR_line_MHz": 1.47}, "N2": {"Vzz_1e21_V_per_m2": -3.75, "asymmetry": 0.18, "isotope": "14N", "quadrupole_coupling_size_MHz": 1.85, "highest_NQR_line_MHz": 1.47}, "H1": {"Vzz_1e21_V_per_m2": 2.84, "asymmetry": 0.1, "isotope": "2H", "quadrupole_coupling_size_MHz": 0.197, "highest_NQR_line_MHz": 0.152}, "H2": {"Vzz_1e21_V_per_m2": 2.91, "asymmetry": 0.09, "isotope": "2H", "quadrupole_coupling_size_MHz": 0.201, "highest_NQR_line_MHz": 0.155}, "H3": {"Vzz_1e21_V_per_m2": 2.98, "asymmetry": 0.1, "isotope": "2H", "quadrupole_coupling_size_MHz": 0.206, "highest_NQR_line_MHz": 0.159}, "H4": {"Vzz_1e21_V_per_m2": 3.03, "asymmetry": 0.09, "isotope": "2H", "quadrupole_coupling_size_MHz": 0.21, "highest_NQR_line_MHz": 0.162}, "H5": {"Vzz_1e21_V_per_m2": 2.64, "asymmetry": 0.09, "isotope": "2H", "quadrupole_coupling_size_MHz": 0.183, "highest_NQR_line_MHz": 0.141}, "H6": {"Vzz_1e21_V_per_m2": 2.59, "asymmetry": 0.08, "isotope": "2H", "quadrupole_coupling_size_MHz": 0.179, "highest_NQR_line_MHz": 0.138}, "H7": {"Vzz_1e21_V_per_m2": 2.67, "asymmetry": 0.09, "isotope": "2H", "quadrupole_coupling_size_MHz": 0.185, "highest_NQR_line_MHz": 0.143}, "H8": {"Vzz_1e21_V_per_m2": 2.77, "asymmetry": 0.02, "isotope": "2H", "quadrupole_coupling_size_MHz": 0.192, "highest_NQR_line_MHz": 0.145}, "H9": {"Vzz_1e21_V_per_m2": 2.73, "asymmetry": 0.03, "isotope": "2H", "quadrupole_coupling_size_MHz": 0.189, "highest_NQR_line_MHz": 0.143}, "H10": {"Vzz_1e21_V_per_m2": 2.81, "asymmetry": 0.04, "isotope": "2H", "quadrupole_coupling_size_MHz": 0.194, "highest_NQR_line_MHz": 0.148}, "H11": {"Vzz_1e21_V_per_m2": 2.78, "asymmetry": 0.11, "isotope": "2H", "quadrupole_coupling_size_MHz": 0.192, "highest_NQR_line_MHz": 0.149}, "H12": {"Vzz_1e21_V_per_m2": 2.73, "asymmetry": 0.1, "isotope": "2H", "quadrupole_coupling_size_MHz": 0.189, "highest_NQR_line_MHz": 0.147}, "H13": {"Vzz_1e21_V_per_m2": 2.67, "asymmetry": 0.1, "isotope": "2H", "quadrupole_coupling_size_MHz": 0.184, "highest_NQR_line_MHz": 0.143}, "Co": {"Vzz_1e21_V_per_m2": -10.4, "asymmetry": 0.77, "Vzz_axis": "at 88° to its shortest bond (to O)", "isotope": "59Co", "quadrupole_coupling_size_MHz": 106, "highest_NQR_line_MHz": 21.3}, "C1": {"Vzz_1e21_V_per_m2": -4.92, "asymmetry": 0.77}, "C2": {"Vzz_1e21_V_per_m2": -4.77, "asymmetry": 0.78}, "C3": {"Vzz_1e21_V_per_m2": 3.09, "asymmetry": 0.07}, "C4": {"Vzz_1e21_V_per_m2": 3.11, "asymmetry": 0.09}, "C5": {"Vzz_1e21_V_per_m2": -2.64, "asymmetry": 0.38}, "C6": {"Vzz_1e21_V_per_m2": -2.46, "asymmetry": 0.48}, "C7": {"Vzz_1e21_V_per_m2": 4.29, "asymmetry": 0.17}, "C8": {"Vzz_1e21_V_per_m2": 4.38, "asymmetry": 0.24}, "C9": {"Vzz_1e21_V_per_m2": 1.01, "asymmetry": 0.24}, "C10": {"Vzz_1e21_V_per_m2": -2.11, "asymmetry": 0.22}, "O1": {"Vzz_1e21_V_per_m2": -11.8, "asymmetry": 0.71, "isotope": "17O", "quadrupole_coupling_size_MHz": 7.32, "highest_NQR_line_MHz": 2.03}, "O2": {"Vzz_1e21_V_per_m2": -11.6, "asymmetry": 0.68, "isotope": "17O", "quadrupole_coupling_size_MHz": 7.21, "highest_NQR_line_MHz": 2.01}, "O3": {"Vzz_1e21_V_per_m2": -12.2, "asymmetry": 0.52, "isotope": "17O", "quadrupole_coupling_size_MHz": 7.56, "highest_NQR_line_MHz": 2.16}, "O4": {"Vzz_1e21_V_per_m2": -12.8, "asymmetry": 0.41, "isotope": "17O", "quadrupole_coupling_size_MHz": 7.92, "highest_NQR_line_MHz": 2.31}, "O5": {"Vzz_1e21_V_per_m2": -10.2, "asymmetry": 0.96, "isotope": "17O", "quadrupole_coupling_size_MHz": 6.34, "highest_NQR_line_MHz": 1.69}, "F1": {"Vzz_1e21_V_per_m2": 28.0, "asymmetry": 0.11}, "F2": {"Vzz_1e21_V_per_m2": 28.1, "asymmetry": 0.08}, "F3": {"Vzz_1e21_V_per_m2": 27.8, "asymmetry": 0.1}, "F4": {"Vzz_1e21_V_per_m2": 28.0, "asymmetry": 0.1}}}, "structure": {"cell": {"a": 8.881, "b": 9.209, "c": 9.534, "alpha": 68.44, "beta": 88.07, "gamma": 66.04}, "sites": [["N", "2i", 0.4098, 0.4463, 0.3224], ["N", "2i", 0.4574, 0.2902, 0.5635], ["H", "2i", 0.1915, 0.6638, 0.3215], ["H", "2i", 0.253, 0.4611, 0.6335], ["H", "2i", 0.267, 1.0259, 0.9658], ["H", "2i", 0.2651, 0.8861, 0.9051], ["H", "2i", 0.311, 0.5775, 0.0938], ["H", "2i", 0.3332, 0.8814, 0.2751], ["H", "2i", 0.3795, 0.7977, 0.5906], ["H", "2i", 0.3804, 0.0194, 0.7004], ["H", "2i", 0.4347, 0.1124, 0.167], ["H", "2i", 0.4239, 0.0605, 0.3633], ["H", "2i", 0.5037, 0.3887, 0.1384], ["H", "2i", 0.4985, 0.418, 0.8601], ["H", "2i", 0.4763, 0.1921, 0.7974], ["Co", "1a", 0, 0, 0], ["C", "2i", 0.0029, 0.9234, 0.5713], ["C", "2i", 0.0135, 0.4954, 0.9209], ["C", "2i", 0.0687, 0.9244, 0.719], ["C", "2i", 0.0786, 0.3092, 0.925], ["C", "2i", 0.2874, 0.5385, 0.3882], ["C", "2i", 0.3174, 0.4395, 0.5402], ["C", "2i", 0.4327, 0.5028, 0.1621], ["C", "2i", 0.4646, 0.8539, 0.2892], ["C", "2i", 0.488, 0.011, 0.2799], ["C", "2i", 0.4887, 0.7032, 0.5698], ["O", "2i", 0.0322, 0.743, 0.0733], ["O", "2i", 0.0401, 0.9938, 0.2177], ["O", "2i", 0.2226, 0.85, 0.7543], ["O", "2i", 0.2313, 0.2325, 0.9283], ["O", "2i", 0.2531, 0.9175, 0.9949], ["F", "2i", 0.1021, 0.7768, 0.5512], ["F", "2i", 0.1344, 0.4009, 0.1718], ["F", "2i", 0.1225, 0.5639, 0.8633], ["F", "2i", 0.1528, 0.0699, 0.4236]], "relaxed_in": "r²SCAN+rVV10", "starting_structure": "a measured one from the Crystallography Open Database"}, "ground_state": {"method": "r²SCAN+rVV10", "program": "dft", "energy_above_hull_meV_per_atom": 250, "magnetic_order": "ferromagnetic", "kind_of_order_is_decided_in_this_method": false}, "notes_on_the_results": {"notes": ["By Löwdin's projections, Co's d orbitals hold 7.25 electrons, and dxy + dx²−y² − (dxz + dyz)/2 − dz² is −0.41, with z along the axis of Vzz. These counts move charge from anions to cations, so they compare only between sites with like neighbours, and to about 0.03 electron. A positive imbalance makes Vzz more positive, but uneven p orbitals, which aren't counted, often outweigh it.", "Where the asymmetry is near 1, Vzz's sign and axis say little.", "The remaining notes are on the crystal's structure and ground state.", "The magnetic order is undecided, since the lowest states are too close to rank with confidence. The spins lie 8.9 Å or more apart and hardly couple, so they would be paramagnetic at all but the lowest temperatures."]}, "run_times": {"this_property": ["r²SCAN+rVV10 single point with electric field gradients (69 atoms, 64 k-points, spin-polarised): 4.2 min on 16 vCPUs (AMD EPYC).", "r²SCAN+rVV10 single point (69 atoms, 64 k-points, spin-polarised): 6.5 min on 16 vCPUs (AMD EPYC).", "Together these used 2.8 vCPU-hours."]}}